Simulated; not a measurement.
{"title": "Ligand swap with a co-reactant, on α-cristobalite SiO₂(101) with 4.9 single silanols per nm²: first WCl₅ binds at O–H and loses Cl as HCl; and in this step GeH₄ swaps H for the grafted group's Cl", "sort": "ligand swap with a co-reactant", "process": "Steps of this sort occur in a co-reactant's half-cycle of atomic layer deposition. These molecules and this surface are one of many combinations that were calculated for comparison, and need not be a working process.", "equation": "O–WCl₄* + GeH₄ → O–WHCl₃* + GeH₃Cl", "notation": "A star marks what is bound to the surface. The atoms before a grafted atom count the surface's hydrogens that its ligands have taken, and it may be bonded to more.", "surface": "α-cristobalite SiO₂(101) with 4.9 single silanols per nm², carrying the product of O–H* + WCl₅ → O–WCl₄* + HCl. Its W atom is bonded to one O and one OH of the face's own", "molecules": ["WCl₅, tungsten pentachloride", "GeH₄, germane"], "series": [{"series": "on α-cristobalite SiO₂(101) with 4.9 single silanols per nm²: first MCl₅ binds at O–H and loses Cl as HCl; and in this step GeH₄ swaps H for the grafted group's Cl", "what_changes": "the central atom M", "here": "W"}, {"series": "on α-cristobalite SiO₂(101) with 4.9 single silanols per nm²: first WCl₅ binds at O–H and loses Cl as HCl; and in this step a molecule swaps H for the grafted group's Cl", "what_changes": "the molecule", "here": "GeH₄"}], "method": {"slab": "The slab was cut from the bulk crystal, with two sheets of tetrahedra. Its lowest layers are held at the bulk's places, and their cut bonds are capped with H. Its top was annealed with the learned potential PET-MAD-S 1.6, and r²SCAN+rVV10 then chose among several forms. The cell has r²SCAN+rVV10's own lattice constants. For this record DFT relaxed all but the 40 held atoms of the slab's 116 (WSi₃₂H₁₅O₆₄Cl₄), in a periodic cell of 12.86 by 12.86 Å at 99° (1.63 nm²) that is 27.5 Å high.", "dft": "Plane-wave PAW DFT in our DFT code, with a cutoff of 540 eV (around which the plane waves fade out), the Γ point alone, Gaussian smearing of 0.01 eV and a dipole correction. Each gas is one molecule in a box, at the same cutoff. Structures were converged on r²SCAN+rVV10's own forces, to 0.03 eV/Å unless a doubt says otherwise, by our optimiser, in which a learned potential only chooses the next point. Each energy is then a single point with a search for lower electronic states, magnetic ones included. The values in HSE06-D3(BJ), rev-vdW-DF2 and RPBE are such single points on r²SCAN+rVV10's structures, and not those methods' own minima or saddles. RPBE has no dispersion term, so can put a state that dispersion binds, as it does a large adsorbed molecule, far too high.", "search": "Paths were searched with the potential PET-MAD (PET-MAD-S 1.6, learned from r²SCAN without spin), with D3(BJ) added. From 4 choices of reacting atoms it relaxed 265 poses with the bonds half made, tried to climb from 45 of them to saddles, and drove the bonds from 20 other starts, and found 19 paths, repeats included. A second learned potential made 171 further searches for saddles and relaxed 200 poses of the adsorbed gas. The path that is given began as the second potential's proposal. 6 of the lowest paths were then tried in DFT. The record gives one that runs downhill from the gas if there is one, and otherwise the lowest, preferring those without side reactions. Each saddle has a negative curvature in DFT, and was followed down on both sides. A lower path, or another reaction altogether, may exist. Any barrier between the gas and the path's start wasn't searched for in DFT.", "clusters": "A value “on a cluster” is the slab's in HSE06-D3(BJ), plus the named method's less HSE06-D3(BJ)'s on H9Cl4GeO2SiW, which is cut from each structure around the reacting atoms, with H on its 4 cut bonds. A gas is its own cluster. Those runs are our DFT code's, all-electron and scalar-relativistic, with the functionals in x2c-TZVPPall with added diffuse functions, and with no counterpoise correction. Whatever the cluster leaves out, such as most of a molecule's binding by dispersion, stays the hybrid's. As a test of the cut, the change from r²SCAN+rVV10 to HSE06-D3(BJ) in the barrier differs by 0.01 eV between cluster and slab, or 1% of that value.", "zero_point_terms": "They are harmonic, from the vibrations of 13 atoms at and around the reacting bonds, with all the others held. Each is for r²SCAN+rVV10's own states, and needn't suit a method whose value is between others."}, "known_errors": ["This sort of step hasn't been checked against measurements. Where 17 of our saddles' energies from the gas were set against experiments, mostly for small molecules on silicon and metals, r²SCAN+rVV10 was off by 0.38 eV on average (70% of their mean size), and too low in 16. On the same structures the error was 0.30 eV (55%) in rev-vdW-DF2, 0.28 eV (51%) in RPBE.", "In 97 random steps of this kind, searched with one potential, a second search with twice the tries found a path more than 0.1 eV lower, or one with no barrier, in 16, where barriers averaged 0.9 eV. Three slower ones hadn't ended, and neither search can find a mechanism that wasn't among its routes.", "On our structures, mostly of non-metals, VASP's single points repeated 133 of r²SCAN+rVV10's barriers to 0.008 eV on average (1% of their mean size), and 159 reaction energies to 0.012 eV (1%). A finer k-mesh moved such values by under 0.01 eV on average (under 1%), and by 0.17 eV at most.", "Energies are electronic ones, extrapolated to no smearing, with no zero-point, thermal or entropy terms and no spin–orbit coupling. They hold for this slab and coverage, and the slab's size wasn't varied for this case."], "reacting_bonds": {"site_and_mechanism": "through a ring of four atoms", "bonds_to_form": ["W112–H118", "Ge117–Cl114"], "bonds_to_break": ["H118–Ge117"], "bonds_free_to_break_or_stay": ["W112–Cl114"]}, "outcome": "One saddle was found on the path.", "values": [{"quantity": "barrier", "definition": "The energy of the saddle less that of the path's start.", "eV": {"r²SCAN+rVV10": 0.99, "HSE06-D3(BJ)": 0.94, "rev-vdW-DF2": 0.94, "RPBE": 0.79, "ωB97M-V on a cluster": 0.91}, "agreement": "The slab's 3 methods with dispersion span 0.05 eV, or 5% of r²SCAN+rVV10's value.", "zero_point_term_to_add_eV": {"r²SCAN+rVV10": -0.02}}, {"quantity": "saddle's energy from the gas", "definition": "The energy of the saddle less that of the reactants apart. It's negative where the saddle lies below the gas's level.", "eV": {"r²SCAN+rVV10": 0.7, "HSE06-D3(BJ)": 0.49, "rev-vdW-DF2": 0.67, "RPBE": 0.78, "ωB97M-V on a cluster": 0.59}, "agreement": "The slab's 3 methods with dispersion agree on the sign, and span 0.21 eV, or 30% of r²SCAN+rVV10's value. RPBE, without dispersion, has the same sign as r²SCAN+rVV10.", "zero_point_term_to_add_eV": {"r²SCAN+rVV10": 0.02}}, {"quantity": "reverse barrier", "definition": "The energy of the saddle less that of the path's end.", "eV": {"r²SCAN+rVV10": 0.61, "HSE06-D3(BJ)": 0.6, "rev-vdW-DF2": 0.55, "RPBE": 0.52, "ωB97M-V on a cluster": 0.69}, "agreement": "The slab's 3 methods with dispersion span 0.06 eV, or 10% of r²SCAN+rVV10's value.", "zero_point_term_to_add_eV": {"r²SCAN+rVV10": -0.01}}, {"quantity": "adsorption energy", "definition": "The energy of the path's start less that of the reactants apart. It's negative where the gas binds. The value includes a change of the surface's own, in which O104–W112 parted. Only places near the reacting sites were searched.", "eV": {"r²SCAN+rVV10": -0.29, "HSE06-D3(BJ)": -0.45, "rev-vdW-DF2": -0.27, "RPBE": -0.01, "ωB97M-V on a cluster": -0.31}, "agreement": "The slab's 3 methods with dispersion agree on the sign, and span 0.18 eV, or 62% of r²SCAN+rVV10's value.", "zero_point_term_to_add_eV": {"r²SCAN+rVV10": 0.04}}, {"quantity": "reaction energy", "definition": "The energy of the products apart less that of the reactants apart. It's negative where the step releases energy. The surface after was relaxed from this path's end, and may not be in its lowest form.", "eV": {"r²SCAN+rVV10": 0.52, "HSE06-D3(BJ)": 0.28, "rev-vdW-DF2": 0.49, "RPBE": -0.17, "ωB97M-V on a cluster": 0.28}, "agreement": "The slab's 3 methods with dispersion agree on the sign, and span 0.24 eV, or 46% of r²SCAN+rVV10's value. RPBE, without dispersion, has the opposite sign to r²SCAN+rVV10.", "zero_point_term_to_add_eV": {"r²SCAN+rVV10": 0.01}}, {"quantity": "reaction energy before anything leaves", "definition": "The energy of the path's end less that of the reactants apart.", "eV": {"r²SCAN+rVV10": 0.09, "HSE06-D3(BJ)": -0.1, "rev-vdW-DF2": 0.12, "RPBE": 0.26, "ωB97M-V on a cluster": -0.1}, "agreement": "The slab's 3 methods with dispersion disagree on the sign, and span 0.22 eV. RPBE, without dispersion, has the same sign as r²SCAN+rVV10. ωB97M-V on a cluster has the opposite sign to r²SCAN+rVV10.", "zero_point_term_to_add_eV": {"r²SCAN+rVV10": 0.03}}, {"quantity": "desorption energy of what leaves", "definition": "The energy of the products apart less that of the path's end. It includes the surface's relaxation afterwards, and no barrier to it was searched for.", "eV": {"r²SCAN+rVV10": 0.43, "HSE06-D3(BJ)": 0.38, "rev-vdW-DF2": 0.36, "RPBE": -0.43, "ωB97M-V on a cluster": 0.38}, "agreement": "The slab's 3 methods with dispersion agree on the sign, and span 0.07 eV, or 16% of r²SCAN+rVV10's value. RPBE, without dispersion, has the opposite sign to r²SCAN+rVV10.", "zero_point_term_to_add_eV": {"r²SCAN+rVV10": -0.02}}], "rate_constants": {"about": "log₁₀ of rates in s⁻¹ over one saddle at one site, by harmonic transition-state theory. Each takes its method's energies, and r²SCAN+rVV10's quantum vibrations of the atoms that the zero-point terms cover, with those under 50 cm⁻¹ raised to that. The spread is that of the methods with dispersion. It isn't the whole error, since tunnelling, other paths, anharmonic motion and the other atoms' entropy are left out. None is given where a barrier is too low for the theory, or from a molecule that the method binds by under 3kT. They haven't been checked against measurements, and aren't rates of growth or etching.", "tables": [{"of": "From the gas over the saddle. It's for a free site and an ideal gas at 1 Torr, and holds while adsorbed molecules mostly desorb again. None is given where they would mostly fill the site.", "rates": [{"celsius": 100, "log10_per_second": {"r²SCAN+rVV10": -7.2, "HSE06-D3(BJ)": -4.4, "rev-vdW-DF2": -6.8, "RPBE": -8.3, "ωB97M-V on a cluster": -5.8}, "spread_in_decades": 2.8}, {"celsius": 200, "log10_per_second": {"r²SCAN+rVV10": -5.0, "HSE06-D3(BJ)": -2.8, "rev-vdW-DF2": -4.7, "RPBE": -5.9, "ωB97M-V on a cluster": -3.9}, "spread_in_decades": 2.2}, {"celsius": 300, "log10_per_second": {"r²SCAN+rVV10": -3.6, "HSE06-D3(BJ)": -1.8, "rev-vdW-DF2": -3.3, "RPBE": -4.3, "ωB97M-V on a cluster": -2.7}, "spread_in_decades": 1.8}, {"celsius": 400, "log10_per_second": {"r²SCAN+rVV10": -2.5, "HSE06-D3(BJ)": -1.0, "rev-vdW-DF2": -2.3, "RPBE": -3.2, "ωB97M-V on a cluster": -1.8}, "spread_in_decades": 1.5}]}, {"of": "From the path's start over the saddle. The molecule can desorb instead, so this doesn't rank gases by how readily they react.", "rates": [{"celsius": 100, "log10_per_second": {"r²SCAN+rVV10": -0.8, "HSE06-D3(BJ)": -0.2, "rev-vdW-DF2": -0.2, "RPBE": null, "ωB97M-V on a cluster": 0.3}, "spread_in_decades": 1.1}, {"celsius": 200, "log10_per_second": {"r²SCAN+rVV10": 1.9, "HSE06-D3(BJ)": 2.5, "rev-vdW-DF2": 2.5, "RPBE": null, "ωB97M-V on a cluster": 2.9}, "spread_in_decades": 1.0}, {"celsius": 300, "log10_per_second": {"r²SCAN+rVV10": 3.8, "HSE06-D3(BJ)": 4.2, "rev-vdW-DF2": 4.2, "RPBE": null, "ωB97M-V on a cluster": 4.5}, "spread_in_decades": 0.7}, {"celsius": 400, "log10_per_second": {"r²SCAN+rVV10": 5.0, "HSE06-D3(BJ)": 5.4, "rev-vdW-DF2": 5.4, "RPBE": null, "ωB97M-V on a cluster": 5.7}, "spread_in_decades": 0.7}]}, {"of": "Backwards from the path's end over the saddle. The molecule can desorb instead, so this doesn't rank gases by how readily they react.", "rates": [{"celsius": 100, "log10_per_second": {"r²SCAN+rVV10": 3.9, "HSE06-D3(BJ)": 4.0, "rev-vdW-DF2": 4.7, "RPBE": null, "ωB97M-V on a cluster": 2.8}, "spread_in_decades": 1.9}, {"celsius": 200, "log10_per_second": {"r²SCAN+rVV10": 5.6, "HSE06-D3(BJ)": 5.7, "rev-vdW-DF2": 6.2, "RPBE": null, "ωB97M-V on a cluster": 4.7}, "spread_in_decades": 1.5}, {"celsius": 300, "log10_per_second": {"r²SCAN+rVV10": 6.7, "HSE06-D3(BJ)": 6.8, "rev-vdW-DF2": 7.2, "RPBE": null, "ωB97M-V on a cluster": 6.0}, "spread_in_decades": 1.2}, {"celsius": 400, "log10_per_second": {"r²SCAN+rVV10": 7.5, "HSE06-D3(BJ)": 7.5, "rev-vdW-DF2": 7.9, "RPBE": null, "ωB97M-V on a cluster": 6.8}, "spread_in_decades": 1.1}]}]}, "notes": ["A separate search over sites and conformers found no product of this equation alone that lies more than 0.05 eV below this path's.", "HSE06-D3(BJ)'s values, and those on a cluster that build on them, are less sure, since the program warned of the saddle (dispersion reference change)."], "states": {"about": "All of these are r²SCAN+rVV10's, unless a key names another method. An atom's number is its place in the cell, and a bonded neighbour is any atom within about 1.3 times the sum of the covalent radii, which at a saddle can be a mere contact. Energies count from the surface before the step, with any arriving gas far away. An imaginary wavenumber is from DFT's curvature along a direction that the optimiser's model gave, so its size is a lower limit. Stiff vibrations are the harmonic ones above 1300 cm⁻¹, of the atoms around the reacting bonds alone. Atoms' moments are Hirshfeld's. A slab's gap and edges are those of the whole thin slab at its k-points, surface states and underside included, so they aren't the material's own. Where a molecule has no bound empty level, its LUMO is a state of its box. The dipole is the whole cell's, and is positive where its positive end is on top.", "in_order": [{"state": "the surface before the step", "is": "a minimum", "lengths_Å": {"W112–Cl114": 2.33}, "stiff_vibrations_per_cm": [3472], "bonded_neighbours_Å": {"W112": "O98 1.86, O104 2.32, Cl113 2.25, Cl116 2.28, Cl114 2.33, Cl115 2.36", "Cl114": "W112 2.33"}, "bader_charges_e": {"W112": 2.48, "Cl114": -0.52}, "moments_muB": {"cell": 1.0, "W112": 0.74}, "gap_eV": {"r²SCAN+rVV10": 0.96, "HSE06-D3(BJ)": 2.03}, "band_edges_from_the_vacuum_eV": {"r²SCAN+rVV10": {"highest_filled": -5.93, "lowest_empty": -4.97}, "HSE06-D3(BJ)": {"highest_filled": -6.7, "lowest_empty": -4.67}}, "dipole_e_Å": -0.51}, {"state": "the arriving gas", "is": "a molecule of GeH₄", "lengths_Å": {"H118–Ge117": 1.52}, "stiff_vibrations_per_cm": [2165, 2174, 2175, 2175], "bonded_neighbours_Å": {"Ge117": "H119 1.52, H121 1.52, H120 1.52, H118 1.52", "H118": "Ge117 1.52"}, "bader_charges_e": {"Ge117": 1.32, "H118": -0.33}, "homo_lumo_gap_eV": {"r²SCAN+rVV10": 8.5, "HSE06-D3(BJ)": 8.66}}, {"state": "the path's start", "is": "a minimum", "energy_eV": -0.29, "lengths_Å": {"W112–H118": 1.94, "Ge117–Cl114": 3.82, "H118–Ge117": 1.59, "W112–Cl114": 2.34}, "stiff_vibrations_per_cm": [1979, 2201, 2233, 2258, 3779], "bonded_neighbours_Å": {"W112": "O98 1.83, H118 1.94, Cl113 2.29, Cl116 2.30, Cl114 2.34, Cl115 2.34", "Cl114": "W112 2.34", "Ge117": "H119 1.51, H121 1.51, H120 1.51, H118 1.59", "H118": "Ge117 1.59, W112 1.94"}, "bader_charges_e": {"W112": 2.4, "Cl114": -0.54, "Ge117": 1.38, "H118": -0.42, "sum over the atoms from the gas": 0.16}, "moments_muB": {"cell": 1.0, "W112": 0.73}, "gap_eV": {"r²SCAN+rVV10": 1.19, "HSE06-D3(BJ)": 2.24}, "dipole_e_Å": -0.08, "other_bonds_since_the_reactants": "O104–W112 parted"}, {"state": "the saddle", "is": "a saddle", "energy_eV": 0.7, "lengths_Å": {"W112–H118": 1.76, "Ge117–Cl114": 2.53, "H118–Ge117": 2.02, "W112–Cl114": 2.46}, "angles_deg": {"Ge117–H118–W112": 120, "Cl114–W112–H118": 79, "H118–Ge117–Cl114": 73, "W112–Cl114–Ge117": 82}, "imaginary_wavenumber_per_cm": 237, "stiff_vibrations_per_cm": [1799, 2154, 2158, 2264, 3725], "bonded_neighbours_Å": {"W112": "H118 1.76, O98 1.83, Cl115 2.28, Cl113 2.31, Cl116 2.39, Cl114 2.46", "Cl114": "W112 2.46, Ge117 2.53", "Ge117": "H119 1.51, H120 1.52, H121 1.52, Cl114 2.53", "H118": "W112 1.76"}, "bader_charges_e": {"W112": 2.37, "Cl114": -0.56, "Ge117": 1.46, "H118": -0.38}, "moments_muB": {"cell": 1.0, "W112": 0.76, "Cl115": 0.13}, "gap_eV": {"r²SCAN+rVV10": 1.25, "HSE06-D3(BJ)": 2.31}, "dipole_e_Å": -0.06, "other_bonds_since_the_reactants": "O104–W112 parted"}, {"state": "the path's end", "is": "a minimum", "energy_eV": 0.09, "lengths_Å": {"W112–H118": 1.71, "Ge117–Cl114": 2.23, "H118–Ge117": 3.33, "W112–Cl114": 2.61}, "stiff_vibrations_per_cm": [1964, 2194, 2223, 2248, 3670], "bonded_neighbours_Å": {"W112": "H118 1.71, O98 1.83, Cl115 2.25, Cl113 2.27, Cl116 2.47, Cl114 2.61", "Cl114": "Ge117 2.23, W112 2.61", "Ge117": "H119 1.51, H120 1.51, H121 1.51, Cl114 2.23", "H118": "W112 1.71"}, "bader_charges_e": {"W112": 2.32, "Cl114": -0.55, "Ge117": 1.47, "H118": -0.33}, "moments_muB": {"cell": 1.0, "W112": 0.77, "Cl115": 0.14}, "gap_eV": {"r²SCAN+rVV10": 1.26, "HSE06-D3(BJ)": 2.32}, "dipole_e_Å": -0.04, "other_bonds_since_the_reactants": "O104–W112 parted"}, {"state": "the surface after the step", "is": "a minimum", "lengths_Å": {"W112–H118": 1.68}, "stiff_vibrations_per_cm": [2078, 3802], "bonded_neighbours_Å": {"W112": "H118 1.68, O98 1.79, Cl113 2.29, Cl115 2.29, Cl116 2.32", "H118": "W112 1.68"}, "bader_charges_e": {"W112": 2.25, "H118": -0.24}, "moments_muB": {"cell": 1.0, "W112": 0.76}, "gap_eV": {"r²SCAN+rVV10": 1.54, "HSE06-D3(BJ)": 2.64}, "band_edges_from_the_vacuum_eV": {"r²SCAN+rVV10": {"highest_filled": -5.9, "lowest_empty": -4.36}, "HSE06-D3(BJ)": {"highest_filled": -6.63, "lowest_empty": -3.99}}, "dipole_e_Å": -0.22, "other_bonds_since_the_reactants": "O104–W112 parted"}, {"state": "the leaving gas", "is": "a molecule of GeH₃Cl", "lengths_Å": {"Ge117–Cl114": 2.15}, "stiff_vibrations_per_cm": [2169, 2184, 2185], "bonded_neighbours_Å": {"Cl114": "Ge117 2.15", "Ge117": "H119 1.52, H121 1.52, H120 1.52, Cl114 2.15"}, "bader_charges_e": {"Cl114": -0.58, "Ge117": 1.51}, "homo_lumo_gap_eV": {"r²SCAN+rVV10": 6.64, "HSE06-D3(BJ)": 7.32}}]}, "structures": {"about": "Positions in Å of the reacting groups and the atoms that hold them, with the vacuum along +z. The slab is periodic in its plane, so two bonded atoms may be printed a cell apart. The minima and saddles are r²SCAN+rVV10's.", "the path's start": "O98 1.21 11.09 13.93; W112 1.22 11.08 15.76; Cl113 0.77 10.46 17.92; Cl114 2.87 9.43 15.73; Cl115 -0.59 12.56 15.87; Cl116 2.74 12.76 16.15; Ge117 -0.80 8.39 15.73; H118 -0.22 9.83 15.36; H119 -1.40 8.00 14.40; H120 -1.81 8.72 16.80; H121 0.37 7.56 16.18", "the saddle": "O98 1.25 11.02 13.96; W112 1.17 11.15 15.78; Cl113 1.00 10.80 18.06; Cl114 2.94 9.44 15.85; Cl115 -0.71 12.45 15.79; Cl116 2.73 12.95 16.07; Ge117 0.99 7.95 16.45; H118 0.22 9.67 15.75; H119 0.90 7.34 15.08; H120 -0.32 8.16 17.20; H121 2.00 7.32 17.40", "the path's end": "O98 1.28 11.03 13.93; W112 1.00 11.03 15.74; Cl113 0.85 10.47 17.94; Cl114 3.13 9.53 15.82; Cl115 -0.88 12.28 15.75; Cl116 2.62 12.87 16.09; Ge117 2.58 7.40 16.24; H118 0.16 9.57 15.49; H119 2.09 6.88 14.92; H120 1.52 7.53 17.32; H121 3.90 6.85 16.72"}, "run_times": ["search for the lowest product with the learned potential PET-MAD and D3(BJ), 2 runs (118 to 121 atoms): 384 to 399 s each on 16 vCPUs (AMD EPYC).", "first guesses at the step's saddles with the learned potential PET-MAD and D3(BJ), 2 runs (118 to 121 atoms): 394 to 503 s each on 16 vCPUs (AMD EPYC, Intel Xeon).", "relaxations with a learned potential, and not DFT, 3 runs (116 to 121 atoms): 25 to 32 s each on one shared H100.", "checks of the proposed structures with the learned potential PET-MAD and D3(BJ), 3 runs (118 to 121 atoms): 37 to 269 s each on 8 vCPUs (AMD EPYC, Intel Xeon).", "r²SCAN+rVV10 relaxation in our DFT code, with the learned potential PET-MAD choosing the steps, 15 runs (112 to 121 atoms): 32 to 537 s each on 16 vCPUs (AMD EPYC, Intel Xeon).", "r²SCAN+rVV10 single point in our DFT code, with a search for lower electronic states, 18 runs (112 to 121 atoms): 43 to 557 s each on 16 vCPUs (AMD EPYC, Intel Xeon).", "r²SCAN+rVV10 relaxation of a molecule in our DFT code, with the learned potential PET-MAD choosing the steps, 3 runs (5 to 6 atoms): 32 to 123 s each on 8 vCPUs (AMD EPYC, Intel Xeon).", "r²SCAN+rVV10 single point of a molecule in our DFT code, with a search for lower electronic states, 3 runs (5 to 6 atoms): 49 to 63 s each on 8 vCPUs (AMD EPYC, Intel Xeon).", "search for the step's paths with the learned potential PET-MAD and D3(BJ) (121 atoms): 7,508 s on 16 vCPUs (Intel Xeon).", "searches for saddles and their ends with a learned potential, and not DFT, 3 runs (121 atoms): 16 to 243 s each on one shared H100.", "turning groups about their bonds, with no energies: 2 s on 4 vCPUs (AMD EPYC).", "r²SCAN+rVV10 search for saddles and their ends in our DFT code, with the learned potential PET-MAD choosing the steps (121 atoms): 3,344 s on 16 vCPUs (Intel Xeon).", "rev-vdW-DF2 single point of a molecule in our DFT code, with a search for lower electronic states, 2 runs (5 atoms): 23 to 29 s each on 8 vCPUs (AMD EPYC, Intel Xeon).", "RPBE single point of a molecule in our DFT code, with a search for lower electronic states, 2 runs (5 atoms): 10 to 12 s each on 8 vCPUs (Intel Xeon).", "HSE06-D3(BJ) single point of a molecule in our DFT code, with a search for lower electronic states, 2 runs (5 atoms): 24 to 27 s each on 8 vCPUs (AMD EPYC, Intel Xeon).", "rev-vdW-DF2 single point in our DFT code, with a search for lower electronic states (116 atoms): 67 s on 16 vCPUs (AMD EPYC).", "RPBE single point in our DFT code, with a search for lower electronic states (116 atoms): 76 s on 16 vCPUs (AMD EPYC).", "HSE06-D3(BJ) single point in our DFT code, with a search for lower electronic states (116 atoms): 30 s on one H100.", "rev-vdW-DF2 single points on 4 structures in our DFT code, with a search for lower electronic states (121 atoms): 433 s on 16 vCPUs (AMD EPYC).", "RPBE single points on 4 structures in our DFT code, with a search for lower electronic states (121 atoms): 607 s on 16 vCPUs (Intel Xeon).", "HSE06-D3(BJ) single points on 4 structures in our DFT code, with a search for lower electronic states (121 atoms): 97 s on one H100.", "r²SCAN+rVV10 force constants by finite differences in our DFT code, 5 runs (116 to 121 atoms): 1,084 to 2,498 s each on 16 vCPUs (AMD EPYC, Intel Xeon).", "r²SCAN+rVV10 force constants by finite differences in our DFT code, 2 runs (5 atoms): 131 to 135 s each on 8 vCPUs (Intel Xeon).", "single points of a molecule or a capped cluster in HSE06-D3(BJ), ωB97M-V, r²SCAN+rVV10, in a triple-zeta basis, in our DFT code, 7 runs (5 to 18 atoms): 6 to 282 s each on 8 vCPUs (AMD EPYC, Intel Xeon)."]}